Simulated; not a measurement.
{"formula": "BaNbF6", "space_group": "R-3m", "property": "electric field gradients and quadrupole couplings", "method": {"name": "r²SCAN", "program": "dft", "known_error": "In our tests on 74 crystals, none a known magnet or with a U, 83 quadrupole couplings lay typically 10% from the measured ones, but small ones can be far off, and in four salts with nearly degenerate d orbitals Fe's Mössbauer splittings were mostly 1.6 to 3 times too large."}, "notes": ["The gradients are for atoms at rest. Vzz is the tensor's principal value of largest size. A coupling is the size of eQVzz/h, for the isotope's tabulated quadrupole moment Q (Stone, IAEA, INDC(NDS)-0833, 2021).", "The gradients are those of the magnetic state, whose order, uneven filling of the orbitals or slight distortion can give a site a gradient or an asymmetry that the structure's symmetry forbids. Where it makes a site's atoms differ, the largest is given. An NQR line leaves out the hyperfine field of that order, which would split it.", "The remaining notes are on the crystal's structure and ground state.", "r²SCAN can choose the wrong magnetic order, or give one to a crystal that really has none."], "caution": "The crystal's structure or ground state is in some doubt; see the notes after the results.", "values": {"sites": {"Ba": {"Vzz_1e21_V_per_m2": 10.7, "asymmetry": 0.0, "isotope": "137Ba", "quadrupole_coupling_size_MHz": 61.3, "highest_NQR_line_MHz": 30.6}, "Nb": {"Vzz_1e21_V_per_m2": -18.5, "asymmetry": 0.0, "Vzz_axis": "along c", "isotope": "93Nb", "quadrupole_coupling_size_MHz": 143, "highest_NQR_line_MHz": 23.8}, "F": {"Vzz_1e21_V_per_m2": 4.53, "asymmetry": 0.04}}}, "structure": {"cell": {"a": 7.597, "c": 7.292}, "sites": [["Ba", "3a", 0, 0, 0], ["Nb", "3b", 0, 0, 0.5], ["F", "18h", 0.1226, 0.8774, 0.657]], "relaxed_in": "r²SCAN", "starting_structure": "a calculated one, made by putting other elements into a structure from the Materials Project or the Crystallography Open Database and relaxing it with the learned potential PET-OMat"}, "ground_state": {"method": "r²SCAN", "program": "dft", "energy_above_hull_meV_per_atom": 45, "magnetic_order": "ferromagnetic", "kind_of_order_is_decided_in_this_method": false}, "notes_on_the_results": {"notes": ["By Löwdin's projections, Nb's d orbitals hold 2.93 electrons, and dxy + dx²−y² − (dxz + dyz)/2 − dz² is −0.72, with z along the axis of Vzz. These counts move charge from anions to cations, so they compare only between sites with like neighbours, and to about 0.03 electron. A positive imbalance makes Vzz more positive, but uneven p orbitals, which aren't counted, often outweigh it.", "The remaining notes are on the crystal's structure and ground state.", "Another structure of this formula, one from OQMD in space group C2/m, lies 6 meV per atom below the crystal.", "The magnetic order is undecided, since the lowest states are too close to rank with confidence.", "The gap depends on the order: in r²SCAN and on the same k-points, another state, with opposed spins and no net moment, has a gap that is 0.10 eV wider.", "Without a U, the gap in r²SCAN of a compound with moments on an open d shell can be several times too narrow."]}, "run_times": {"this_property": ["r²SCAN single point with electric field gradients (8 atoms, 432 k-points, spin-polarised): 22 s on 4 vCPUs (AMD EPYC).", "r²SCAN single point (8 atoms, 432 k-points, spin-polarised): 29 s on 4 vCPUs (AMD EPYC).", "Together these used 3.4 vCPU-minutes."]}}